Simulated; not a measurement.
{"material": "RuAl on Si(111)", "family": "metallic compounds on silicon and germanium", "design": {"semiconductor": "Si", "face": "(111)", "contact": "RuAl"}, "name": "RuAl on Si(111)", "semiconductor": "Si", "semiconductor_face": "(111)", "contact": "RuAl", "contact_structure": "CsCl type", "contact_space_group": "Pm-3m", "spin": "none, so any magnetic order is left out", "terminating_element": null, "segregated_element": null, "method": "Periodic cells of alternating semiconductor and contact, each with two interfaces and its own orientation of the contact, which takes the strain. The learned potential PET-MAD chose each cell's endings and arrangement. Our DFT code then relaxed all but the semiconductor's middle in r²SCAN (PAW, 480 eV). A barrier joins r²SCAN's Fermi level to the bulk's HSE06 band edges through the electrostatic potential in that middle, with spin–orbit coupling in the valence edge. It and the interface energy are means of the cell's two interfaces. The interface energy is against the bulk semiconductor and the strained contact, whose strain energy is the learned potential's, at the chemical potentials given, which are in the middle of any range that is left free, and against the pure element for any added atoms. That with no reservoir has each cell at the potentials that favour it least, of those that the two crystals allow. A relaxation has settled once its forces are under 0.12 eV/Å and the next step promises under 0.03 eV, or once they are under 0.35 eV/Å and two steps have gained under 0.03 eV.", "check_against_measurements": {"summary": "This method failed its comparison with measurements on such contacts. Against published barriers of 12 compound contacts on Si and Ge, half of them sputtered nitrides and most with one reading, it was 0.30 eV off (root mean square). The difference between two contacts was 0.36 eV off, which is worse than the 0.26 eV of predicting none, and had the right sign in only 7 of 18 pairs that differ by 0.2 eV or more. Three of the nitrides, including the worst miss, had an amorphous layer at the interface, which the calculation lacks, but it fails without them too. SiGe and interface energies are unchecked. So these values are this method's, and aren't known to be a real contact's.", "properties": {}}, "notes": ["every interface is clean and at 0 K; the search lets the outer 3 to 4 Å of each crystal mix, which for a reactive metal can take up most or all of the contact, as that may be only 11 Å thick", "the search is short and can miss the lowest arrangement, and the barriers have no image lowering or band bending", "the k-mesh is shifted to leave out the zone's centre, so states at a band's very edge aren't sampled; a negative barrier means that the Fermi level lies in the band, and its size is rough", "VASP supplied the band edges' small steps from the k-mesh to the true extrema, and the spin–orbit shift"], "caution": "Some of these results are doubtful; see the notes after them.", "electron_barrier_eV": 0.67, "hole_barrier_eV": 0.45, "hse06_band_gap_eV": 1.12, "interface_energy_J_per_m2": 0.26, "interface_energy_with_no_reservoir_J_per_m2": 0.73, "values_are": "means over the cells", "cells_without_a_result": 0, "barrier_standard_error_eV": 0.08, "barrier_standard_error_is": "from the 0.14 eV by which such a contact's cells usually scatter", "chemical_potentials_against_the_elements_eV": {"Si": 0.0, "Ru": -0.71, "Al": -0.71}, "cells": [{"contact_face": "(210)", "contact_strains_percent": [-0.1, -3.3], "area_angstrom2": 76.9, "formula": "Al34Ru41Si96", "electron_barrier_eV": 0.79, "hole_barrier_eV": 0.33, "interface_energy_J_per_m2": 0.04, "rough_electron_barriers_at_the_semiconductors_upper_and_lower_faces_from_the_field_in_its_middle_eV": [0.73, 0.85], "k_mesh": [4, 2, 1], "largest_force_eV_per_angstrom": 0.027, "relaxation_settled": true, "thickest_mixed_layer_angstrom": 2.1, "contact_atoms": 75, "contact_atoms_over_3.6_angstrom_from_the_semiconductors": 38, "structure_from_the_learned_potential": {"lattice_angstrom": [[0.0, 6.662, 0.0], [-11.539, 0.0, 0.0], [3.526, 1.888, 37.414]], "species": ["Ru", "Ru", "Ru", "Ru", "Al", "Al", "Al", "Al", "Ru", "Ru", "Ru", "Ru", "Si", "Al", "Al", "Al", "Ru", "Ru", "Ru", "Ru", "Si", "Si", "Si", "Si", "Ru", "Si", "Si", "Si", "Si", "Si", "Si", "Si", "Si", "Si", "Si", "Si", "Si", "Si", "Si", "Si", "Si", "Si", "Si", "Si", "Si", "Si", "Si", "Si", "Si", "Si", "Si", "Si", "Si", "Si", "Si", "Si", "Si", "Si", "Si", "Si", "Si", "Si", "Si", "Si", "Si", "Si", "Si", "Si", "Si", "Si", "Si", "Si", "Si", "Si", "Si", "Si", "Si", "Si", "Si", "Si", "Si", "Si", "Si", "Si", "Si", "Si", "Si", "Si", "Si", "Si", "Si", "Si", "Si", "Si", "Si", "Si", "Si", "Si", "Si", "Si", "Si", "Si", "Si", "Si", "Si", "Si", "Si", "Si", "Si", "Si", "Si", "Si", "Si", "Si", "Si", "Ru", "Ru", "Ru", "Ru", "Al", "Al", "Al", "Si", "Ru", "Ru", "Ru", "Ru", "Al", "Al", "Al", "Al", "Ru", "Ru", "Ru", "Ru", "Al", "Al", "Al", "Al", "Ru", "Ru", "Ru", "Ru", "Al", "Al", "Al", "Al", "Ru", "Ru", "Ru", "Ru", "Al", "Al", "Al", "Al", "Ru", "Ru", "Ru", "Ru", "Al", "Al", "Al", "Al", "Ru", "Ru", "Ru", "Ru", "Al", "Al", "Al", "Al"], "cartesian_positions_angstrom": [[-8.103, 5.618, -15.39], [-11.005, 5.621, -15.372], [-5.24, 5.631, -15.354], [-2.328, 5.628, -15.316], [-9.558, 0.933, -14.748], [-6.668, 0.946, -14.731], [-3.786, 0.965, -14.698], [-0.906, 0.954, -14.678], [-8.107, 2.911, -13.988], [-11.008, 2.902, -13.926], [-5.206, 2.939, -13.926], [-2.387, 2.967, -13.825], [-3.808, 5.039, -13.66], [-9.551, 4.927, -13.478], [-6.7, 4.934, -13.398], [-0.829, 4.951, -13.373], [-8.123, 0.3, -12.574], [-10.989, 0.3, -12.484], [-5.249, 0.235, -12.426], [-2.366, 0.195, -12.384], [-6.673, 2.204, -12.197], [-9.53, 2.28, -12.172], [-0.884, 2.219, -12.087], [-3.815, 2.074, -12.071], [-4.014, 4.327, -11.554], [-9.513, 5.87, -11.031], [-6.842, 6.14, -10.748], [-0.747, 6.062, -10.689], [-1.83, 3.86, -10.594], [-3.816, 6.454, -10.532], [-6.374, 3.766, -10.44], [-8.948, 3.687, -10.356], [-7.604, 6.599, -8.404], [-0.079, 6.601, -8.382], [-1.921, 3.347, -8.272], [-3.839, 0.033, -8.203], [-5.796, 3.342, -8.203], [-9.588, 3.308, -8.163], [-9.606, 1.026, -7.584], [-1.904, 1.127, -7.468], [-5.786, 1.112, -7.466], [-3.843, 4.45, -7.462], [-0.007, 4.434, -7.452], [-7.685, 4.453, -7.396], [-5.77, 1.11, -5.104], [-7.693, 4.442, -5.104], [-1.923, 1.11, -5.104], [-3.846, 4.442, -5.104], [-9.616, 1.11, -5.104], [0.0, 4.442, -5.104], [-3.846, 2.221, -4.318], [-5.77, 5.552, -4.318], [0.0, 2.221, -4.318], [-1.923, 5.552, -4.318], [-7.693, 2.221, -4.318], [-9.616, 5.552, -4.318], [-3.846, 2.221, -1.963], [-5.77, 5.552, -1.963], [0.0, 2.221, -1.963], [-1.923, 5.552, -1.963], [-7.693, 2.221, -1.963], [-9.616, 5.552, -1.963], [-1.923, 3.331, -1.178], [-3.846, 6.662, -1.178], [-9.616, 3.331, -1.178], [0.0, 6.662, -1.178], [-5.77, 3.331, -1.178], [-7.693, 6.662, -1.178], [-1.923, 3.331, 1.178], [-3.846, 6.662, 1.178], [-9.616, 3.331, 1.178], [0.0, 6.662, 1.178], [-5.77, 3.331, 1.178], [-7.693, 6.662, 1.178], [0.0, 4.442, 1.963], [-1.923, 1.11, 1.963], [-7.693, 4.442, 1.963], [-9.616, 1.11, 1.963], [-3.846, 4.442, 1.963], [-5.77, 1.11, 1.963], [0.0, 4.442, 4.318], [-1.923, 1.11, 4.318], [-7.693, 4.442, 4.318], [-9.616, 1.11, 4.318], [-3.846, 4.442, 4.318], [-5.77, 1.11, 4.318], [-9.616, 5.552, 5.104], [0.0, 2.221, 5.104], [-5.77, 5.552, 5.104], [-7.693, 2.221, 5.104], [-1.923, 5.552, 5.104], [-3.846, 2.221, 5.104], [-7.69, 2.191, 7.382], [-3.813, 2.224, 7.437], [-1.961, 5.568, 7.462], [-9.626, 5.557, 7.479], [-0.006, 2.222, 7.488], [-5.783, 5.642, 7.586], [-5.762, 3.344, 8.089], [-9.575, 3.314, 8.19], [-1.931, 3.355, 8.265], [-0.043, 6.641, 8.265], [-3.77, 0.077, 8.406], [-7.802, 0.048, 8.415], [-6.352, 2.968, 10.265], [-8.704, 2.843, 10.304], [-2.089, 2.921, 10.579], [-0.204, 6.468, 10.622], [-3.062, 0.589, 10.732], [-8.722, 0.476, 10.73], [-6.017, 0.8, 11.078], [-0.346, 4.14, 12.037], [-5.985, 4.353, 12.109], [-3.206, 4.312, 12.108], [-8.89, 4.253, 12.126], [-10.292, 6.164, 12.341], [-1.68, 6.181, 12.392], [-4.557, 6.331, 12.468], [-7.412, 6.271, 12.541], [-0.241, 1.516, 13.283], [-8.953, 1.566, 13.298], [-3.123, 1.578, 13.338], [-6.03, 1.564, 13.538], [-10.394, 3.577, 13.832], [-4.606, 3.573, 13.881], [-7.446, 3.552, 13.878], [-1.723, 3.579, 13.893], [-0.249, 5.57, 14.62], [-3.134, 5.573, 14.666], [-8.917, 5.552, 14.662], [-6.024, 5.552, 14.7], [-4.585, 0.903, 15.282], [-1.692, 0.885, 15.269], [-7.475, 0.898, 15.284], [-10.352, 0.881, 15.271], [-3.136, 2.875, 15.998], [-6.032, 2.888, 16.027], [-8.927, 2.881, 15.97], [-0.254, 2.871, 15.973], [-4.578, 4.873, 16.65], [-7.482, 4.87, 16.654], [-10.363, 4.865, 16.639], [-1.69, 4.869, 16.642], [-3.127, 0.203, 17.329], [-6.034, 0.204, 17.322], [-8.928, 0.201, 17.333], [-0.253, 0.205, 17.32], [-4.585, 2.196, 17.994], [-7.48, 2.198, 17.996], [-10.359, 2.204, 18.001], [-1.692, 2.201, 17.997], [-3.134, 4.197, 18.672], [-6.034, 4.196, 18.672], [-8.924, 4.197, 18.683], [-0.254, 4.198, 18.686], [-4.586, 6.192, 19.341], [-7.476, 6.193, 19.352], [-10.354, 6.199, 19.364], [-1.698, 6.2, 19.349], [-3.15, 1.538, 19.993], [-6.032, 1.528, 20.012], [-8.912, 1.539, 20.011], [-0.251, 1.535, 20.032], [-4.59, 3.528, 20.684], [-7.475, 3.527, 20.704], [-10.35, 3.53, 20.746], [-1.701, 3.524, 20.712], [-3.136, 5.51, 21.357], [-6.035, 5.517, 21.355], [-8.92, 5.51, 21.394], [-0.256, 5.515, 21.355]]}, "structure_relaxed_in_r2scan": {"lattice_angstrom": [[0.0, 6.662, 0.0], [-11.539, 0.0, 0.0], [3.53, 1.9, 37.468]], "species": ["Ru", "Ru", "Ru", "Ru", "Al", "Al", "Al", "Al", "Ru", "Ru", "Ru", "Ru", "Si", "Al", "Al", "Al", "Ru", "Ru", "Ru", "Ru", "Si", "Si", "Si", "Si", "Ru", "Si", "Si", "Si", "Si", "Si", "Si", "Si", "Si", "Si", "Si", "Si", "Si", "Si", "Si", "Si", "Si", "Si", "Si", "Si", "Si", "Si", "Si", "Si", "Si", "Si", "Si", "Si", "Si", "Si", "Si", "Si", "Si", "Si", "Si", "Si", "Si", "Si", "Si", "Si", "Si", "Si", "Si", "Si", "Si", "Si", "Si", "Si", "Si", "Si", "Si", "Si", "Si", "Si", "Si", "Si", "Si", "Si", "Si", "Si", "Si", "Si", "Si", "Si", "Si", "Si", "Si", "Si", "Si", "Si", "Si", "Si", "Si", "Si", "Si", "Si", "Si", "Si", "Si", "Si", "Si", "Si", "Si", "Si", "Si", "Si", "Si", "Si", "Si", "Si", "Si", "Ru", "Ru", "Ru", "Ru", "Al", "Al", "Al", "Si", "Ru", "Ru", "Ru", "Ru", "Al", "Al", "Al", "Al", "Ru", "Ru", "Ru", "Ru", "Al", "Al", "Al", "Al", "Ru", "Ru", "Ru", "Ru", "Al", "Al", "Al", "Al", "Ru", "Ru", "Ru", "Ru", "Al", "Al", "Al", "Al", "Ru", "Ru", "Ru", "Ru", "Al", "Al", "Al", "Al", "Ru", "Ru", "Ru", "Ru", "Al", "Al", "Al", "Al"], "cartesian_positions_angstrom": [[-8.096, 5.642, -15.423], [-11.011, 5.651, -15.408], [-5.247, 5.654, -15.409], [-2.324, 5.655, -15.363], [-9.561, 0.955, -14.73], [-6.673, 0.963, -14.727], [-3.784, 0.992, -14.724], [-0.91, 0.979, -14.677], [-8.094, 2.934, -14.003], [-11.021, 2.924, -13.934], [-5.206, 2.96, -13.975], [-2.394, 3.009, -13.868], [-3.816, 5.088, -13.716], [-9.548, 4.95, -13.514], [-6.686, 4.959, -13.424], [-0.828, 4.985, -13.406], [-8.131, 0.316, -12.571], [-11.008, 0.317, -12.481], [-5.253, 0.274, -12.452], [-2.389, 0.231, -12.424], [-6.661, 2.254, -12.202], [-9.524, 2.309, -12.187], [-0.905, 2.268, -12.076], [-3.82, 2.11, -12.082], [-4.048, 4.368, -11.624], [-9.519, 5.888, -11.06], [-6.815, 6.117, -10.751], [-0.789, 6.024, -10.694], [-1.896, 3.832, -10.536], [-3.805, 6.45, -10.553], [-6.429, 3.713, -10.38], [-8.963, 3.69, -10.336], [-7.581, 6.579, -8.404], [-0.092, 6.595, -8.401], [-1.917, 3.323, -8.238], [-3.836, 0.012, -8.223], [-5.801, 3.314, -8.171], [-9.594, 3.3, -8.147], [-9.604, 1.006, -7.602], [-1.908, 1.104, -7.462], [-5.775, 1.084, -7.457], [-3.843, 4.433, -7.458], [-0.011, 4.433, -7.447], [-7.682, 4.439, -7.386], [-5.77, 1.11, -5.104], [-7.693, 4.442, -5.104], [-1.923, 1.11, -5.104], [-3.846, 4.442, -5.104], [-9.616, 1.11, -5.104], [0.0, 4.442, -5.104], [-3.846, 2.221, -4.318], [-5.77, 5.552, -4.318], [0.0, 2.221, -4.318], [-1.923, 5.552, -4.318], [-7.693, 2.221, -4.318], [-9.616, 5.552, -4.318], [-3.846, 2.221, -1.963], [-5.77, 5.552, -1.963], [0.0, 2.221, -1.963], [-1.923, 5.552, -1.963], [-7.693, 2.221, -1.963], [-9.616, 5.552, -1.963], [-1.923, 3.331, -1.178], [-3.846, 6.662, -1.178], [-9.616, 3.331, -1.178], [0.0, 6.662, -1.178], [-5.77, 3.331, -1.178], [-7.693, 6.662, -1.178], [-1.923, 3.331, 1.178], [-3.846, 6.662, 1.178], [-9.616, 3.331, 1.178], [0.0, 6.662, 1.178], [-5.77, 3.331, 1.178], [-7.693, 6.662, 1.178], [0.0, 4.442, 1.963], [-1.923, 1.11, 1.963], [-7.693, 4.442, 1.963], [-9.616, 1.11, 1.963], [-3.846, 4.442, 1.963], [-5.77, 1.11, 1.963], [0.0, 4.442, 4.318], [-1.923, 1.11, 4.318], [-7.693, 4.442, 4.318], [-9.616, 1.11, 4.318], [-3.846, 4.442, 4.318], [-5.77, 1.11, 4.318], [-9.616, 5.552, 5.104], [0.0, 2.221, 5.104], [-5.77, 5.552, 5.104], [-7.693, 2.221, 5.104], [-1.923, 5.552, 5.104], [-3.846, 2.221, 5.104], [-7.683, 2.21, 7.381], [-3.806, 2.224, 7.428], [-1.952, 5.584, 7.457], [-9.622, 5.572, 7.474], [0.006, 2.24, 7.48], [-5.78, 5.651, 7.594], [-5.747, 3.348, 8.086], [-9.568, 3.332, 8.188], [-1.926, 3.365, 8.222], [-0.035, 6.662, 8.26], [-3.765, 0.078, 8.413], [-7.804, 0.064, 8.411], [-6.335, 2.961, 10.262], [-8.693, 2.844, 10.295], [-2.082, 2.948, 10.522], [-0.201, 6.506, 10.62], [-3.048, 0.597, 10.718], [-8.71, 0.477, 10.718], [-6.003, 0.756, 11.065], [-0.378, 4.084, 12.042], [-5.993, 4.328, 12.119], [-3.188, 4.287, 12.108], [-8.873, 4.235, 12.126], [-10.288, 6.166, 12.332], [-1.668, 6.165, 12.392], [-4.541, 6.305, 12.468], [-7.402, 6.263, 12.556], [-0.235, 1.505, 13.314], [-8.942, 1.55, 13.32], [-3.125, 1.55, 13.363], [-6.038, 1.553, 13.552], [-10.39, 3.563, 13.839], [-4.6, 3.549, 13.892], [-7.448, 3.542, 13.907], [-1.732, 3.568, 13.945], [-0.246, 5.554, 14.61], [-3.137, 5.563, 14.668], [-8.916, 5.542, 14.654], [-6.02, 5.542, 14.691], [-4.586, 0.886, 15.306], [-1.686, 0.868, 15.298], [-7.478, 0.884, 15.316], [-10.35, 0.864, 15.299], [-3.143, 2.861, 16.004], [-6.032, 2.885, 16.02], [-8.926, 2.874, 15.966], [-0.249, 2.861, 15.967], [-4.576, 4.875, 16.676], [-7.487, 4.872, 16.683], [-10.368, 4.862, 16.665], [-1.685, 4.867, 16.675], [-3.129, 0.203, 17.342], [-6.033, 0.2, 17.337], [-8.922, 0.198, 17.349], [-0.251, 0.209, 17.331], [-4.588, 2.204, 18.01], [-7.48, 2.206, 18.013], [-10.354, 2.212, 18.014], [-1.687, 2.208, 18.012], [-3.139, 4.207, 18.694], [-6.033, 4.202, 18.698], [-8.915, 4.209, 18.707], [-0.25, 4.205, 18.717], [-4.588, 6.206, 19.37], [-7.472, 6.206, 19.384], [-10.35, 6.218, 19.39], [-1.691, 6.216, 19.374], [-3.155, 1.563, 20.01], [-6.029, 1.558, 20.045], [-8.904, 1.57, 20.035], [-0.246, 1.568, 20.055], [-4.584, 3.55, 20.712], [-7.472, 3.55, 20.736], [-10.342, 3.558, 20.759], [-1.704, 3.548, 20.73], [-3.139, 5.54, 21.399], [-6.035, 5.544, 21.42], [-8.911, 5.539, 21.446], [-0.252, 5.54, 21.396]]}}, {"contact_face": "(210)", "contact_strains_percent": [3.2, -0.1], "area_angstrom2": 102.5, "formula": "Al43Ru51Si128", "electron_barrier_eV": 0.6, "hole_barrier_eV": 0.52, "interface_energy_J_per_m2": 0.29, "rough_electron_barriers_at_the_semiconductors_upper_and_lower_faces_from_the_field_in_its_middle_eV": [0.5, 0.69], "k_mesh": [4, 2, 1], "largest_force_eV_per_angstrom": 0.116, "relaxation_settled": true, "thickest_mixed_layer_angstrom": 2.1, "contact_atoms": 94, "contact_atoms_over_3.6_angstrom_from_the_semiconductors": 49, "structure_from_the_learned_potential": {"lattice_angstrom": [[0.0, 6.662, 0.0], [-15.386, 0.0, 0.0], [0.012, -2.027, 36.964]], "species": ["Al", "Al", "Al", "Al", "Al", "Ru", "Ru", "Ru", "Ru", "Ru", "Al", "Al", "Al", "Al", "Al", "Ru", "Ru", "Ru", "Ru", "Ru", "Si", "Al", "Al", "Al", "Al", "Ru", "Ru", "Ru", "Ru", "Ru", "Si", "Si", "Si", "Si", "Si", "Ru", "Si", "Si", "Si", "Si", "Si", "Si", "Si", "Si", "Si", "Si", "Si", "Si", "Si", "Si", "Si", "Si", "Si", "Si", "Si", "Si", "Si", "Si", "Si", "Si", "Si", "Si", "Si", "Si", "Si", "Si", "Si", "Si", "Si", "Si", "Si", "Si", "Si", "Si", "Si", "Si", "Si", "Si", "Si", "Si", "Si", "Si", "Si", "Si", "Si", "Si", "Si", "Si", "Si", "Si", "Si", "Si", "Si", "Si", "Si", "Si", "Si", "Si", "Si", "Si", "Si", "Si", "Si", "Si", "Si", "Si", "Si", "Si", "Si", "Si", "Si", "Si", "Si", "Si", "Si", "Si", "Si", "Si", "Si", "Si", "Si", "Si", "Si", "Si", "Si", "Si", "Si", "Si", "Si", "Si", "Si", "Si", "Si", "Si", "Si", "Si", "Si", "Si", "Si", "Si", "Si", "Si", "Si", "Si", "Si", "Si", "Si", "Si", "Si", "Si", "Si", "Si", "Si", "Si", "Si", "Si", "Si", "Ru", "Ru", "Ru", "Ru", "Ru", "Al", "Al", "Al", "Al", "Si", "Ru", "Ru", "Ru", "Ru", "Ru", "Al", "Al", "Al", "Al", "Al", "Ru", "Ru", "Ru", "Ru", "Ru", "Al", "Al", "Al", "Al", "Al", "Ru", "Ru", "Ru", "Ru", "Ru", "Al", "Al", "Al", "Al", "Al", "Ru", "Ru", "Ru", "Ru", "Ru", "Al", "Al", "Al", "Al", "Al", "Ru", "Ru", "Ru", "Ru", "Ru", "Al", "Al", "Al", "Al", "Al", "Ru", "Ru", "Ru", "Ru", "Ru"], "cartesian_positions_angstrom": [[-11.431, 0.345, -15.889], [-8.349, 0.338, -15.872], [-5.264, 0.342, -15.808], [-14.515, 0.358, -15.776], [-2.182, 0.355, -15.672], [-9.882, 2.318, -15.203], [-12.966, 2.319, -15.144], [-6.832, 2.34, -15.138], [-0.65, 2.35, -15.01], [-3.721, 2.35, -15.0], [-8.359, 4.311, -14.599], [-11.421, 4.294, -14.619], [-5.292, 4.351, -14.505], [-14.497, 4.316, -14.496], [-2.195, 4.372, -14.398], [-9.88, 6.275, -13.854], [-6.801, 6.301, -13.751], [-12.95, 6.259, -13.77], [-3.796, 6.361, -13.48], [-0.637, 6.33, -13.427], [-5.353, 1.723, -13.494], [-11.401, 1.602, -13.342], [-8.407, 1.621, -13.276], [-14.421, 1.661, -13.196], [-2.122, 1.694, -13.121], [-9.911, 3.669, -12.483], [-6.913, 3.609, -12.338], [-12.894, 3.614, -12.39], [-3.875, 3.587, -12.227], [-0.662, 3.677, -12.19], [-8.382, 5.542, -12.125], [-11.375, 5.608, -12.108], [-14.29, 5.468, -11.959], [-5.434, 5.432, -11.908], [-2.254, 5.491, -11.808], [-5.682, 1.044, -11.394], [-11.329, 2.606, -10.931], [-15.157, 0.489, -10.67], [-8.577, 2.822, -10.717], [-3.452, 0.612, -10.632], [-14.315, 2.779, -10.66], [-2.238, 2.82, -10.585], [-5.489, 3.218, -10.463], [-10.8, 0.38, -10.325], [-8.258, 0.448, -10.385], [-9.517, 3.261, -8.411], [-0.049, 6.651, -8.334], [-13.568, 3.248, -8.369], [-3.814, 0.046, -8.311], [-1.967, 3.295, -8.265], [-5.733, 3.384, -8.153], [-11.513, 6.633, -8.161], [-7.691, 0.024, -8.164], [-11.534, 4.346, -7.589], [-7.702, 4.449, -7.46], [-0.036, 4.424, -7.512], [-13.498, 1.07, -7.474], [-5.733, 1.129, -7.457], [-3.814, 4.496, -7.459], [-1.921, 1.108, -7.431], [-9.606, 1.119, -7.391], [-5.77, 1.11, -5.104], [-7.693, 4.442, -5.104], [-1.923, 1.11, -5.104], [-3.846, 4.442, -5.104], [-13.462, 1.11, -5.104], [0.0, 4.442, -5.104], [-9.616, 1.11, -5.104], [-11.539, 4.442, -5.104], [-3.846, 2.221, -4.318], [-5.77, 5.552, -4.318], [0.0, 2.221, -4.318], [-1.923, 5.552, -4.318], [-11.539, 2.221, -4.318], [-13.462, 5.552, -4.318], [-7.693, 2.221, -4.318], [-9.616, 5.552, -4.318], [-3.846, 2.221, -1.963], [-5.77, 5.552, -1.963], [0.0, 2.221, -1.963], [-1.923, 5.552, -1.963], [-11.539, 2.221, -1.963], [-13.462, 5.552, -1.963], [-7.693, 2.221, -1.963], [-9.616, 5.552, -1.963], [-1.923, 3.331, -1.178], [-3.846, 0.0, -1.178], [-13.462, 3.331, -1.178], [0.0, 6.662, -1.178], [-9.616, 3.331, -1.178], [-11.539, 6.662, -1.178], [-5.77, 3.331, -1.178], [-7.693, 6.662, -1.178], [-1.923, 3.331, 1.178], [-3.846, 6.662, 1.178], [-13.462, 3.331, 1.178], [0.0, 6.662, 1.178], [-9.616, 3.331, 1.178], [-11.539, 6.662, 1.178], [-5.77, 3.331, 1.178], [-7.693, 6.662, 1.178], [0.0, 4.442, 1.963], [-1.923, 1.11, 1.963], [-11.539, 4.442, 1.963], [-13.462, 1.11, 1.963], [-7.693, 4.442, 1.963], [-9.616, 1.11, 1.963], [-3.846, 4.442, 1.963], [-5.77, 1.11, 1.963], [0.0, 4.442, 4.318], [-1.923, 1.11, 4.318], [-11.539, 4.442, 4.318], [-13.462, 1.11, 4.318], [-7.693, 4.442, 4.318], [-9.616, 1.11, 4.318], [-3.846, 4.442, 4.318], [-5.77, 1.11, 4.318], [-13.462, 5.552, 5.104], [0.0, 2.221, 5.104], [-9.616, 5.552, 5.104], [-11.539, 2.221, 5.104], [-5.77, 5.552, 5.104], [-7.693, 2.221, 5.104], [-1.923, 5.552, 5.104], [-3.846, 2.221, 5.104], [-9.633, 5.639, 7.42], [-3.856, 2.102, 7.397], [-13.452, 5.646, 7.425], [-11.523, 2.275, 7.463], [-15.351, 2.202, 7.482], [-7.684, 2.204, 7.483], [-5.817, 5.497, 7.504], [-1.961, 5.538, 7.596], [-9.593, 3.437, 8.138], [-13.443, 3.446, 8.145], [-1.943, 3.232, 8.18], [-5.721, 3.239, 8.239], [-11.532, 0.061, 8.276], [-7.738, 6.657, 8.329], [-15.343, 6.657, 8.373], [-3.972, 6.599, 8.432], [-2.566, 2.598, 10.32], [-4.929, 2.539, 10.349], [-13.296, 3.818, 10.423], [-9.616, 3.797, 10.42], [-11.445, 0.135, 10.65], [-7.977, 0.055, 10.73], [-14.875, 0.055, 10.762], [-4.992, 0.159, 10.785], [-2.228, 0.388, 11.135], [-13.174, 1.649, 11.382], [-9.677, 1.627, 11.383], [-11.434, 3.847, 12.007], [-8.014, 3.872, 12.094], [-14.828, 3.854, 12.144], [-2.219, 3.909, 12.192], [-5.176, 3.864, 12.212], [-9.798, 5.66, 12.151], [-13.052, 5.656, 12.173], [-6.642, 5.804, 12.406], [-0.739, 5.83, 12.544], [-3.671, 5.866, 12.564], [-11.426, 0.956, 13.33], [-5.235, 1.144, 13.394], [-8.144, 1.045, 13.356], [-14.628, 1.046, 13.403], [-2.226, 1.119, 13.603], [-9.826, 2.987, 13.589], [-13.008, 2.992, 13.616], [-0.732, 3.088, 13.903], [-3.681, 3.121, 13.926], [-6.737, 3.145, 13.888], [-11.415, 5.011, 14.542], [-8.307, 5.073, 14.592], [-14.517, 5.058, 14.635], [-5.218, 5.113, 14.716], [-2.203, 5.085, 14.757], [-9.853, 0.344, 15.114], [-12.972, 0.343, 15.15], [-0.688, 0.414, 15.277], [-3.705, 0.436, 15.299], [-6.755, 0.399, 15.256], [-11.418, 2.346, 15.819], [-8.34, 2.36, 15.887], [-14.488, 2.365, 15.929], [-5.236, 2.394, 16.002], [-2.187, 2.404, 16.064], [-0.635, 4.369, 16.604], [-3.717, 4.385, 16.643], [-6.794, 4.363, 16.57], [-9.877, 4.326, 16.45], [-12.95, 4.328, 16.475], [-14.486, 6.343, 17.244], [-2.175, 6.368, 17.314], [-5.248, 6.363, 17.297], [-8.343, 6.344, 17.187], [-11.418, 6.33, 17.153], [-0.63, 1.692, 17.944], [-3.713, 1.701, 17.969], [-6.799, 1.686, 17.887], [-9.891, 1.664, 17.797], [-12.95, 1.665, 17.834], [-14.49, 3.676, 18.55], [-2.166, 3.691, 18.626], [-5.246, 3.688, 18.586], [-8.348, 3.672, 18.492], [-11.426, 3.665, 18.469], [-0.64, 5.68, 19.266], [-3.699, 5.69, 19.284], [-6.802, 5.68, 19.195], [-9.885, 5.656, 19.12], [-12.956, 5.66, 19.16], [-14.492, 1.004, 19.872], [-2.155, 1.022, 19.925], [-5.243, 1.013, 19.886], [-8.367, 1.005, 19.779], [-11.424, 0.992, 19.792], [-0.643, 3.022, 20.628], [-3.698, 3.02, 20.631], [-6.798, 2.996, 20.505], [-9.886, 2.99, 20.438], [-12.963, 2.994, 20.492]]}, "structure_relaxed_in_r2scan": {"lattice_angstrom": [[0.0, 6.662, 0.0], [-15.386, 0.0, 0.0], [0.02, -2.017, 36.987]], "species": ["Al", "Al", "Al", "Al", "Al", "Ru", "Ru", "Ru", "Ru", "Ru", "Al", "Al", "Al", "Al", "Al", "Ru", "Ru", "Ru", "Ru", "Ru", "Si", "Al", "Al", "Al", "Al", "Ru", "Ru", "Ru", "Ru", "Ru", "Si", "Si", "Si", "Si", "Si", "Ru", "Si", "Si", "Si", "Si", "Si", "Si", "Si", "Si", "Si", "Si", "Si", "Si", "Si", "Si", "Si", "Si", "Si", "Si", "Si", "Si", "Si", "Si", "Si", "Si", "Si", "Si", "Si", "Si", "Si", "Si", "Si", "Si", "Si", "Si", "Si", "Si", "Si", "Si", "Si", "Si", "Si", "Si", "Si", "Si", "Si", "Si", "Si", "Si", "Si", "Si", "Si", "Si", "Si", "Si", "Si", "Si", "Si", "Si", "Si", "Si", "Si", "Si", "Si", "Si", "Si", "Si", "Si", "Si", "Si", "Si", "Si", "Si", "Si", "Si", "Si", "Si", "Si", "Si", "Si", "Si", "Si", "Si", "Si", "Si", "Si", "Si", "Si", "Si", "Si", "Si", "Si", "Si", "Si", "Si", "Si", "Si", "Si", "Si", "Si", "Si", "Si", "Si", "Si", "Si", "Si", "Si", "Si", "Si", "Si", "Si", "Si", "Si", "Si", "Si", "Si", "Si", "Si", "Si", "Si", "Si", "Si", "Ru", "Ru", "Ru", "Ru", "Ru", "Al", "Al", "Al", "Al", "Si", "Ru", "Ru", "Ru", "Ru", "Ru", "Al", "Al", "Al", "Al", "Al", "Ru", "Ru", "Ru", "Ru", "Ru", "Al", "Al", "Al", "Al", "Al", "Ru", "Ru", "Ru", "Ru", "Ru", "Al", "Al", "Al", "Al", "Al", "Ru", "Ru", "Ru", "Ru", "Ru", "Al", "Al", "Al", "Al", "Al", "Ru", "Ru", "Ru", "Ru", "Ru", "Al", "Al", "Al", "Al", "Al", "Ru", "Ru", "Ru", "Ru", "Ru"], "cartesian_positions_angstrom": [[-11.44, 0.336, -15.921], [-8.356, 0.345, -15.881], [-5.269, 0.342, -15.802], [-14.504, 0.354, -15.832], [-2.186, 0.347, -15.712], [-9.889, 2.328, -15.255], [-12.972, 2.336, -15.216], [-6.83, 2.339, -15.112], [-0.647, 2.346, -15.085], [-3.727, 2.36, -15.02], [-8.384, 4.31, -14.59], [-11.433, 4.301, -14.64], [-5.287, 4.359, -14.497], [-14.5, 4.307, -14.533], [-2.183, 4.359, -14.43], [-9.881, 6.282, -13.889], [-6.79, 6.318, -13.717], [-12.964, 6.268, -13.844], [-3.775, 6.382, -13.494], [-0.645, 6.309, -13.575], [-5.329, 1.744, -13.47], [-11.428, 1.608, -13.401], [-8.463, 1.642, -13.306], [-14.403, 1.662, -13.265], [-2.091, 1.712, -13.195], [-9.955, 3.676, -12.495], [-6.939, 3.614, -12.31], [-12.93, 3.655, -12.419], [-3.859, 3.599, -12.219], [-0.624, 3.652, -12.212], [-8.42, 5.565, -12.125], [-11.413, 5.651, -12.146], [-14.337, 5.562, -12.017], [-5.411, 5.422, -11.912], [-2.175, 5.486, -11.866], [-5.557, 1.042, -11.36], [-11.397, 2.619, -10.979], [-14.862, 0.471, -10.438], [-8.625, 2.804, -10.707], [-3.311, 0.58, -10.675], [-14.302, 2.797, -10.649], [-2.18, 2.768, -10.61], [-5.479, 3.274, -10.479], [-10.937, 0.379, -10.308], [-8.461, 0.408, -10.352], [-9.499, 3.259, -8.406], [-0.046, 6.64, -8.224], [-13.562, 3.269, -8.377], [-3.846, 0.035, -8.344], [-1.959, 3.296, -8.301], [-5.735, 3.379, -8.173], [-11.539, 6.641, -8.126], [-7.708, 0.011, -8.175], [-11.529, 4.346, -7.593], [-7.697, 4.44, -7.456], [-0.034, 4.4, -7.487], [-13.495, 1.102, -7.442], [-5.753, 1.125, -7.472], [-3.81, 4.484, -7.473], [-1.949, 1.116, -7.442], [-9.612, 1.121, -7.388], [-5.77, 1.11, -5.104], [-7.693, 4.442, -5.104], [-1.923, 1.11, -5.104], [-3.846, 4.442, -5.104], [-13.462, 1.11, -5.104], [0.0, 4.442, -5.104], [-9.616, 1.11, -5.104], [-11.539, 4.442, -5.104], [-3.846, 2.221, -4.318], [-5.77, 5.552, -4.318], [0.0, 2.221, -4.318], [-1.923, 5.552, -4.318], [-11.539, 2.221, -4.318], [-13.462, 5.552, -4.318], [-7.693, 2.221, -4.318], [-9.616, 5.552, -4.318], [-3.846, 2.221, -1.963], [-5.77, 5.552, -1.963], [0.0, 2.221, -1.963], [-1.923, 5.552, -1.963], [-11.539, 2.221, -1.963], [-13.462, 5.552, -1.963], [-7.693, 2.221, -1.963], [-9.616, 5.552, -1.963], [-1.923, 3.331, -1.178], [-3.846, 0.0, -1.178], [-13.462, 3.331, -1.178], [0.0, 6.662, -1.178], [-9.616, 3.331, -1.178], [-11.539, 6.662, -1.178], [-5.77, 3.331, -1.178], [-7.693, 6.662, -1.178], [-1.923, 3.331, 1.178], [-3.846, 6.662, 1.178], [-13.462, 3.331, 1.178], [0.0, 6.662, 1.178], [-9.616, 3.331, 1.178], [-11.539, 6.662, 1.178], [-5.77, 3.331, 1.178], [-7.693, 6.662, 1.178], [0.0, 4.442, 1.963], [-1.923, 1.11, 1.963], [-11.539, 4.442, 1.963], [-13.462, 1.11, 1.963], [-7.693, 4.442, 1.963], [-9.616, 1.11, 1.963], [-3.846, 4.442, 1.963], [-5.77, 1.11, 1.963], [0.0, 4.442, 4.318], [-1.923, 1.11, 4.318], [-11.539, 4.442, 4.318], [-13.462, 1.11, 4.318], [-7.693, 4.442, 4.318], [-9.616, 1.11, 4.318], [-3.846, 4.442, 4.318], [-5.77, 1.11, 4.318], [-13.462, 5.552, 5.104], [0.0, 2.221, 5.104], [-9.616, 5.552, 5.104], [-11.539, 2.221, 5.104], [-5.77, 5.552, 5.104], [-7.693, 2.221, 5.104], [-1.923, 5.552, 5.104], [-3.846, 2.221, 5.104], [-9.633, 5.648, 7.419], [-3.848, 2.123, 7.391], [-13.446, 5.66, 7.419], [-11.518, 2.274, 7.464], [-15.345, 2.212, 7.482], [-7.676, 2.206, 7.484], [-5.81, 5.509, 7.503], [-1.952, 5.558, 7.601], [-9.591, 3.44, 8.124], [-13.433, 3.456, 8.126], [-1.931, 3.248, 8.168], [-5.718, 3.247, 8.232], [-11.53, 0.062, 8.304], [-7.74, 6.658, 8.346], [-15.324, 6.672, 8.394], [-3.966, 6.616, 8.427], [-2.558, 2.575, 10.294], [-4.919, 2.514, 10.325], [-13.275, 3.861, 10.409], [-9.599, 3.817, 10.416], [-11.457, 0.146, 10.688], [-8.017, 0.038, 10.741], [-14.818, 0.071, 10.78], [-4.964, 0.134, 10.765], [-2.227, 0.332, 11.114], [-13.174, 1.698, 11.376], [-9.683, 1.642, 11.383], [-11.432, 3.852, 11.996], [-8.005, 3.867, 12.08], [-14.805, 3.823, 12.128], [-2.245, 3.864, 12.181], [-5.138, 3.836, 12.188], [-9.788, 5.658, 12.165], [-13.059, 5.651, 12.201], [-6.614, 5.797, 12.378], [-0.735, 5.786, 12.506], [-3.652, 5.844, 12.581], [-11.423, 0.898, 13.321], [-5.212, 1.122, 13.402], [-8.14, 1.008, 13.342], [-14.623, 1.001, 13.382], [-2.245, 1.108, 13.598], [-9.823, 2.951, 13.579], [-12.994, 2.948, 13.611], [-0.724, 3.057, 13.872], [-3.682, 3.104, 13.946], [-6.732, 3.12, 13.853], [-11.41, 4.984, 14.539], [-8.29, 5.048, 14.57], [-14.515, 5.03, 14.603], [-5.216, 5.097, 14.698], [-2.206, 5.069, 14.731], [-9.843, 0.318, 15.106], [-12.971, 0.317, 15.142], [-0.681, 0.387, 15.258], [-3.708, 0.419, 15.318], [-6.754, 0.383, 15.253], [-11.404, 2.33, 15.771], [-8.317, 2.348, 15.858], [-14.506, 2.349, 15.89], [-5.232, 2.389, 15.991], [-2.193, 2.398, 16.044], [-0.633, 4.365, 16.585], [-3.719, 4.389, 16.658], [-6.791, 4.358, 16.57], [-9.861, 4.306, 16.44], [-12.951, 4.302, 16.458], [-14.485, 6.331, 17.22], [-2.175, 6.363, 17.3], [-5.254, 6.36, 17.296], [-8.336, 6.334, 17.184], [-11.401, 6.31, 17.131], [-0.626, 1.688, 17.914], [-3.716, 1.697, 17.973], [-6.796, 1.688, 17.883], [-9.884, 1.674, 17.764], [-12.938, 1.672, 17.785], [-14.499, 3.68, 18.528], [-2.167, 3.688, 18.616], [-5.249, 3.687, 18.601], [-8.328, 3.676, 18.498], [-11.41, 3.668, 18.452], [-0.641, 5.683, 19.245], [-3.7, 5.695, 19.293], [-6.791, 5.685, 19.212], [-9.878, 5.662, 19.115], [-12.944, 5.668, 19.13], [-14.488, 1.013, 19.834], [-2.153, 1.043, 19.911], [-5.255, 1.031, 19.898], [-8.347, 1.013, 19.778], [-11.414, 1.006, 19.76], [-0.634, 3.025, 20.587], [-3.701, 3.029, 20.638], [-6.8, 3.006, 20.542], [-9.87, 2.99, 20.42], [-12.956, 2.993, 20.445]]}}, {"contact_face": "(210)", "contact_strains_percent": [-0.1, -3.3], "area_angstrom2": 76.9, "formula": "Al36Ru42Si95", "electron_barrier_eV": 0.63, "hole_barrier_eV": 0.49, "interface_energy_J_per_m2": 0.46, "rough_electron_barriers_at_the_semiconductors_upper_and_lower_faces_from_the_field_in_its_middle_eV": [0.52, 0.74], "depth_of_the_deepest_atom_whose_bonding_differs_from_the_bulks_angstrom": 6.3, "k_mesh": [4, 2, 1], "largest_force_eV_per_angstrom": 0.1, "relaxation_settled": true, "thickest_mixed_layer_angstrom": 1.0, "contact_atoms": 78, "contact_atoms_over_3.6_angstrom_from_the_semiconductors": 44, "structure_from_the_learned_potential": {"lattice_angstrom": [[0.0, 6.662, 0.0], [-11.539, 0.0, 0.0], [4.094, 3.197, 37.267]], "species": ["Ru", "Ru", "Ru", "Ru", "Al", "Al", "Al", "Al", "Ru", "Ru", "Ru", "Ru", "Al", "Al", "Al", "Al", "Ru", "Ru", "Ru", "Ru", "Si", "Si", "Si", "Si", "Si", "Ru", "Si", "Si", "Si", "Si", "Si", "Si", "Si", "Si", "Si", "Si", "Si", "Si", "Si", "Si", "Si", "Si", "Si", "Si", "Si", "Si", "Si", "Si", "Si", "Si", "Si", "Si", "Si", "Si", "Si", "Si", "Si", "Si", "Si", "Si", "Si", "Si", "Si", "Si", "Si", "Si", "Si", "Si", "Si", "Si", "Si", "Si", "Si", "Si", "Si", "Si", "Si", "Si", "Si", "Si", "Si", "Si", "Si", "Si", "Si", "Si", "Si", "Si", "Si", "Si", "Si", "Si", "Si", "Si", "Si", "Si", "Si", "Si", "Si", "Si", "Si", "Si", "Si", "Si", "Si", "Si", "Si", "Si", "Si", "Si", "Si", "Ru", "Si", "Si", "Si", "Si", "Si", "Ru", "Ru", "Ru", "Ru", "Al", "Al", "Al", "Al", "Ru", "Ru", "Ru", "Ru", "Al", "Al", "Al", "Al", "Ru", "Ru", "Ru", "Ru", "Al", "Al", "Al", "Al", "Ru", "Ru", "Ru", "Ru", "Al", "Al", "Al", "Al", "Ru", "Ru", "Ru", "Ru", "Al", "Al", "Al", "Al", "Ru", "Ru", "Ru", "Ru", "Al", "Al", "Al", "Al", "Ru", "Ru", "Ru", "Ru", "Al", "Al", "Al", "Al"], "cartesian_positions_angstrom": [[-0.672, 2.56, -15.116], [-6.462, 2.539, -15.105], [-9.296, 2.526, -15.112], [-3.554, 2.544, -15.065], [-4.998, 0.555, -14.447], [-7.891, 0.553, -14.448], [-2.108, 0.587, -14.429], [-10.752, 0.578, -14.448], [-9.317, 5.228, -13.736], [-6.458, 5.217, -13.702], [-0.625, 5.309, -13.672], [-3.555, 5.234, -13.512], [-10.734, 3.167, -13.286], [-5.054, 3.172, -13.208], [-2.082, 3.285, -13.199], [-7.952, 3.194, -13.071], [-6.467, 1.255, -12.291], [-3.553, 1.161, -12.148], [-0.699, 1.52, -12.12], [-9.405, 1.028, -12.074], [-1.826, 6.093, -11.886], [-7.877, 5.789, -11.873], [-5.246, 5.989, -11.869], [-10.616, 5.164, -11.787], [-3.717, 4.268, -11.26], [-6.518, 3.944, -10.936], [-10.485, 2.786, -10.764], [-2.169, 2.606, -10.61], [-4.992, 2.14, -10.586], [-7.846, 1.782, -10.479], [-11.154, 0.286, -10.451], [-3.469, 6.362, -10.249], [-7.755, 4.614, -8.979], [-9.764, 3.326, -8.524], [-7.732, 0.338, -8.522], [-5.718, 3.322, -8.51], [-1.954, 3.25, -8.299], [-11.469, 0.032, -8.169], [-3.827, 6.648, -8.028], [-5.811, 1.163, -7.481], [-0.018, 4.438, -7.507], [-3.867, 4.382, -7.47], [-9.585, 1.219, -7.424], [-1.873, 1.101, -7.402], [-5.77, 1.11, -5.104], [-7.693, 4.442, -5.104], [-1.923, 1.11, -5.104], [-3.846, 4.442, -5.104], [-9.616, 1.11, -5.104], [0.0, 4.442, -5.104], [-3.846, 2.221, -4.318], [-5.77, 5.552, -4.318], [0.0, 2.221, -4.318], [-1.923, 5.552, -4.318], [-7.693, 2.221, -4.318], [-9.616, 5.552, -4.318], [-3.846, 2.221, -1.963], [-5.77, 5.552, -1.963], [0.0, 2.221, -1.963], [-1.923, 5.552, -1.963], [-7.693, 2.221, -1.963], [-9.616, 5.552, -1.963], [-1.923, 3.331, -1.178], [-3.846, 6.662, -1.178], [-9.616, 3.331, -1.178], [0.0, 6.662, -1.178], [-5.77, 3.331, -1.178], [-7.693, 6.662, -1.178], [-1.923, 3.331, 1.178], [-3.846, 6.662, 1.178], [-9.616, 3.331, 1.178], [0.0, 6.662, 1.178], [-5.77, 3.331, 1.178], [-7.693, 6.662, 1.178], [0.0, 4.442, 1.963], [-1.923, 1.11, 1.963], [-7.693, 4.442, 1.963], [-9.616, 1.11, 1.963], [-3.846, 4.442, 1.963], [-5.77, 1.11, 1.963], [0.0, 4.442, 4.318], [-1.923, 1.11, 4.318], [-7.693, 4.442, 4.318], [-9.616, 1.11, 4.318], [-3.846, 4.442, 4.318], [-5.77, 1.11, 4.318], [-9.616, 5.552, 5.104], [0.0, 2.221, 5.104], [-5.77, 5.552, 5.104], [-7.693, 2.221, 5.104], [-1.923, 5.552, 5.104], [-3.846, 2.221, 5.104], [-7.687, 2.172, 7.421], [-5.754, 5.578, 7.426], [-1.925, 5.571, 7.427], [-9.624, 5.608, 7.515], [-3.847, 2.238, 7.556], [-0.054, 2.189, 7.482], [-9.614, 3.32, 8.078], [-5.844, 3.362, 8.185], [-3.823, 6.66, 8.273], [-7.617, 6.654, 8.356], [-0.091, 6.642, 8.413], [-1.914, 3.417, 8.361], [-0.527, 3.707, 10.3], [-6.777, 3.789, 10.27], [-9.685, 3.735, 10.34], [-3.668, 6.409, 10.621], [-6.981, 6.227, 10.697], [-0.753, 6.186, 10.767], [-9.596, 5.98, 11.077], [-2.567, 4.33, 11.32], [-4.968, 4.443, 11.532], [-3.682, 2.285, 12.146], [-6.788, 2.299, 12.126], [-0.895, 2.346, 12.216], [-9.558, 2.349, 12.245], [-5.268, 0.348, 12.294], [-2.302, 0.359, 12.447], [-10.993, 0.398, 12.588], [-8.147, 0.367, 12.597], [-0.88, 5.029, 13.426], [-6.723, 5.086, 13.483], [-9.566, 5.017, 13.534], [-3.705, 5.134, 13.548], [-5.235, 3.057, 13.811], [-2.338, 3.012, 13.978], [-10.994, 2.996, 14.028], [-8.106, 3.0, 14.01], [-3.786, 1.05, 14.713], [-6.662, 1.044, 14.744], [-0.896, 1.033, 14.778], [-9.558, 1.024, 14.806], [-5.226, 5.733, 15.378], [-2.317, 5.728, 15.423], [-11.008, 5.707, 15.432], [-8.111, 5.715, 15.442], [-3.789, 3.727, 16.065], [-0.9, 3.715, 16.107], [-9.554, 3.72, 16.117], [-6.657, 3.722, 16.074], [-2.346, 1.737, 16.744], [-10.995, 1.732, 16.786], [-8.107, 1.736, 16.769], [-5.223, 1.739, 16.716], [-3.782, 6.401, 17.43], [-0.894, 6.405, 17.466], [-9.558, 6.397, 17.458], [-6.665, 6.403, 17.442], [-2.34, 4.398, 18.109], [-10.999, 4.396, 18.131], [-8.108, 4.398, 18.118], [-5.225, 4.396, 18.087], [-3.782, 2.399, 18.774], [-0.902, 2.401, 18.8], [-9.552, 2.405, 18.807], [-6.665, 2.4, 18.782], [-2.339, 0.401, 19.46], [-10.995, 0.406, 19.489], [-8.115, 0.405, 19.466], [-5.222, 0.398, 19.445], [-3.777, 5.054, 20.109], [-0.904, 5.064, 20.15], [-9.559, 5.063, 20.14], [-6.666, 5.065, 20.125], [-2.341, 3.055, 20.824], [-10.996, 3.065, 20.855], [-8.108, 3.072, 20.829], [-5.224, 3.069, 20.798], [-3.786, 1.07, 21.454], [-0.892, 1.072, 21.506], [-9.56, 1.094, 21.513], [-6.659, 1.074, 21.449]]}, "structure_relaxed_in_r2scan": {"lattice_angstrom": [[0.0, 6.662, 0.0], [-11.539, 0.0, 0.0], [4.096, 3.191, 37.262]], "species": ["Ru", "Ru", "Ru", "Ru", "Al", "Al", "Al", "Al", "Ru", "Ru", "Ru", "Ru", "Al", "Al", "Al", "Al", "Ru", "Ru", "Ru", "Ru", "Si", "Si", "Si", "Si", "Si", "Ru", "Si", "Si", "Si", "Si", "Si", "Si", "Si", "Si", "Si", "Si", "Si", "Si", "Si", "Si", "Si", "Si", "Si", "Si", "Si", "Si", "Si", "Si", "Si", "Si", "Si", "Si", "Si", "Si", "Si", "Si", "Si", "Si", "Si", "Si", "Si", "Si", "Si", "Si", "Si", "Si", "Si", "Si", "Si", "Si", "Si", "Si", "Si", "Si", "Si", "Si", "Si", "Si", "Si", "Si", "Si", "Si", "Si", "Si", "Si", "Si", "Si", "Si", "Si", "Si", "Si", "Si", "Si", "Si", "Si", "Si", "Si", "Si", "Si", "Si", "Si", "Si", "Si", "Si", "Si", "Si", "Si", "Si", "Si", "Si", "Si", "Ru", "Si", "Si", "Si", "Si", "Si", "Ru", "Ru", "Ru", "Ru", "Al", "Al", "Al", "Al", "Ru", "Ru", "Ru", "Ru", "Al", "Al", "Al", "Al", "Ru", "Ru", "Ru", "Ru", "Al", "Al", "Al", "Al", "Ru", "Ru", "Ru", "Ru", "Al", "Al", "Al", "Al", "Ru", "Ru", "Ru", "Ru", "Al", "Al", "Al", "Al", "Ru", "Ru", "Ru", "Ru", "Al", "Al", "Al", "Al", "Ru", "Ru", "Ru", "Ru", "Al", "Al", "Al", "Al"], "cartesian_positions_angstrom": [[-0.673, 2.547, -15.11], [-6.466, 2.533, -15.09], [-9.28, 2.523, -15.14], [-3.553, 2.533, -15.077], [-4.992, 0.544, -14.44], [-7.89, 0.545, -14.443], [-2.101, 0.575, -14.42], [-10.746, 0.582, -14.431], [-9.326, 5.245, -13.705], [-6.453, 5.218, -13.686], [-0.614, 5.279, -13.675], [-3.546, 5.227, -13.512], [-10.705, 3.15, -13.305], [-5.039, 3.166, -13.192], [-2.102, 3.267, -13.211], [-7.952, 3.191, -13.062], [-6.469, 1.232, -12.277], [-3.554, 1.159, -12.16], [-0.689, 1.527, -12.118], [-9.395, 1.069, -12.085], [-1.815, 6.084, -11.908], [-7.891, 5.777, -11.868], [-5.224, 5.968, -11.86], [-10.638, 5.089, -11.752], [-3.654, 4.31, -11.219], [-6.528, 3.957, -10.949], [-10.505, 2.79, -10.768], [-2.155, 2.624, -10.621], [-4.985, 2.162, -10.612], [-7.844, 1.742, -10.461], [-11.13, 0.244, -10.469], [-3.417, 6.389, -10.239], [-7.76, 4.603, -8.987], [-9.779, 3.321, -8.521], [-7.743, 0.314, -8.507], [-5.693, 3.296, -8.54], [-1.956, 3.273, -8.305], [-11.479, 0.047, -8.179], [-3.837, 6.667, -8.018], [-5.826, 1.161, -7.47], [-0.024, 4.451, -7.506], [-3.87, 4.388, -7.476], [-9.595, 1.217, -7.416], [-1.878, 1.122, -7.402], [-5.77, 1.11, -5.104], [-7.693, 4.442, -5.104], [-1.923, 1.11, -5.104], [-3.846, 4.442, -5.104], [-9.616, 1.11, -5.104], [0.0, 4.442, -5.104], [-3.846, 2.221, -4.318], [-5.77, 5.552, -4.318], [0.0, 2.221, -4.318], [-1.923, 5.552, -4.318], [-7.693, 2.221, -4.318], [-9.616, 5.552, -4.318], [-3.846, 2.221, -1.963], [-5.77, 5.552, -1.963], [0.0, 2.221, -1.963], [-1.923, 5.552, -1.963], [-7.693, 2.221, -1.963], [-9.616, 5.552, -1.963], [-1.923, 3.331, -1.178], [-3.846, 6.662, -1.178], [-9.616, 3.331, -1.178], [0.0, 6.662, -1.178], [-5.77, 3.331, -1.178], [-7.693, 6.662, -1.178], [-1.923, 3.331, 1.178], [-3.846, 6.662, 1.178], [-9.616, 3.331, 1.178], [0.0, 6.662, 1.178], [-5.77, 3.331, 1.178], [-7.693, 6.662, 1.178], [0.0, 4.442, 1.963], [-1.923, 1.11, 1.963], [-7.693, 4.442, 1.963], [-9.616, 1.11, 1.963], [-3.846, 4.442, 1.963], [-5.77, 1.11, 1.963], [0.0, 4.442, 4.318], [-1.923, 1.11, 4.318], [-7.693, 4.442, 4.318], [-9.616, 1.11, 4.318], [-3.846, 4.442, 4.318], [-5.77, 1.11, 4.318], [-9.616, 5.552, 5.104], [0.0, 2.221, 5.104], [-5.77, 5.552, 5.104], [-7.693, 2.221, 5.104], [-1.923, 5.552, 5.104], [-3.846, 2.221, 5.104], [-7.68, 2.16, 7.419], [-5.756, 5.568, 7.42], [-1.929, 5.567, 7.423], [-9.624, 5.601, 7.513], [-3.85, 2.233, 7.559], [-0.052, 2.188, 7.494], [-9.605, 3.309, 8.07], [-5.843, 3.356, 8.181], [-3.83, 6.651, 8.266], [-7.613, 6.637, 8.36], [-0.099, 6.629, 8.403], [-1.934, 3.418, 8.358], [-0.516, 3.693, 10.296], [-6.801, 3.776, 10.256], [-9.672, 3.704, 10.335], [-3.667, 6.417, 10.608], [-6.985, 6.202, 10.688], [-0.741, 6.181, 10.741], [-9.577, 5.953, 11.098], [-2.594, 4.34, 11.239], [-4.979, 4.448, 11.533], [-3.688, 2.292, 12.124], [-6.78, 2.313, 12.126], [-0.837, 2.347, 12.215], [-9.553, 2.348, 12.253], [-5.257, 0.346, 12.296], [-2.305, 0.367, 12.422], [-10.985, 0.386, 12.577], [-8.135, 0.366, 12.596], [-0.864, 5.023, 13.399], [-6.726, 5.092, 13.496], [-9.56, 5.019, 13.555], [-3.688, 5.144, 13.532], [-5.223, 3.072, 13.799], [-2.343, 3.014, 13.94], [-10.986, 3.006, 14.039], [-8.099, 3.005, 14.012], [-3.782, 1.054, 14.698], [-6.655, 1.052, 14.727], [-0.885, 1.05, 14.762], [-9.555, 1.026, 14.785], [-5.217, 5.735, 15.374], [-2.302, 5.733, 15.404], [-11.011, 5.723, 15.434], [-8.098, 5.732, 15.447], [-3.778, 3.735, 16.037], [-0.896, 3.718, 16.081], [-9.546, 3.734, 16.106], [-6.653, 3.728, 16.055], [-2.342, 1.739, 16.733], [-10.987, 1.739, 16.792], [-8.1, 1.737, 16.767], [-5.215, 1.745, 16.709], [-3.771, 6.408, 17.411], [-0.891, 6.416, 17.456], [-9.555, 6.402, 17.448], [-6.652, 6.414, 17.433], [-2.331, 4.401, 18.092], [-10.997, 4.402, 18.121], [-8.098, 4.402, 18.11], [-5.218, 4.398, 18.078], [-3.773, 2.4, 18.767], [-0.902, 2.401, 18.796], [-9.542, 2.404, 18.806], [-6.66, 2.395, 18.774], [-2.33, 0.399, 19.465], [-10.991, 0.401, 19.492], [-8.111, 0.401, 19.467], [-5.21, 0.395, 19.439], [-3.764, 5.043, 20.101], [-0.902, 5.051, 20.157], [-9.555, 5.047, 20.142], [-6.66, 5.061, 20.128], [-2.337, 3.048, 20.824], [-10.991, 3.053, 20.846], [-8.094, 3.067, 20.83], [-5.224, 3.064, 20.79], [-3.785, 1.07, 21.478], [-0.889, 1.063, 21.527], [-9.552, 1.083, 21.52], [-6.648, 1.057, 21.455]]}}], "notes_on_the_results": {"notes": ["in 2 of its 3 cells the two crystals have mixed, so the interface isn't abrupt: the barrier there is that of the mixed layer found, and not of the contact's own crystal and face, and the interface energy includes the heat of that reaction, as far as this thin cell and short search let it go", "the search could add or remove atoms at the chemical potentials given, as if from a reservoir, and the interface energy includes what that gained; had the two crystals been their only source, with pure elements left over, the same cells would give 0.73 J/m², or less if those elements reacted in turn"]}, "run_times": ["structure search with the learned potential PET-MAD, 6 runs (104 to 232 atoms): 421 to 1,083 s each on 16 vCPUs (AMD EPYC, Intel Xeon).", "r²SCAN relaxation in our DFT code, 3 runs (171 to 222 atoms): 121 to 302 s each on 16 vCPUs (AMD EPYC).", "r²SCAN single point in our DFT code (171 atoms): 472 s on 16 vCPUs (AMD EPYC).", "r²SCAN single point in our DFT code, 2 runs (173 to 222 atoms): 113 to 191 s each on 16 vCPUs (AMD EPYC, Intel Xeon)."]}